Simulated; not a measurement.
{"formula": "GdRh2Si2", "space_group": "I4/mmm", "property": "relaxed structure and ground state", "method": {"name": "B3LYP", "program": "dft", "in_general": "The crystal is relaxed with density functional theory in a plane-wave PAW code, using B3LYP, a hybrid functional that was fitted to molecules, with a fifth of exact exchange, with spin. DFT starts from a learned potential's guess (PET-MAD or PET-OMat) where that lies near the starting structure, and from the starting structure too where the guess goes far. A few collinear magnetic orders are tried wherever a moment survives, and the relaxation keeps the starting symmetry unless such an order lowers it. All this is at 0 K, for perfectly ordered crystals, without zero-point energy, spin–orbit coupling, a Hubbard U or long-range dispersion forces. Here r²SCAN relaxes each crystal first and searches its magnetic orders. B3LYP then relaxes it again on a coarser k-mesh, and its energy is corrected to the usual mesh by the change that r²SCAN shows between the two. In HSE06, where we tested it, that leaves an error of about 2 meV per atom in an insulator, and up to 20 in a metal. Where both functionals give a crystal no moments and a gap of over 0.15 eV, and r²SCAN shows that the coarser mesh displaces its structure, that is corrected in the same way."}, "notes": ["B3LYP began from r²SCAN's result, and ran on a coarser k-mesh. Its energy is corrected to the usual mesh by the change that r²SCAN shows between the two, which in a metal leaves it uncertain by 5 to 20 meV per atom."], "structure": {"cell": {"a": 4.096, "c": 10.075}, "sites": [["Gd", "2a", 0, 0, 0], ["Rh", "4d", 0, 0.5, 0.25], ["Si", "4e", 0, 0, 0.3757]], "relaxed_in": "B3LYP", "starting_structure": "a calculated one from the Materials Project", "before_relaxation": {"space_group": "I4/mmm", "cell": {"a": 4.054, "c": 10.013}, "sites": [["Gd", "2a", 0, 0, 0], ["Rh", "4d", 0, 0.5, 0.25], ["Si", "4e", 0, 0, 0.3769]]}}, "values": {"volume_Å3_per_atom": 16.91, "density_g_per_cm3": 8.24, "formation_energy_eV_per_atom": -1.161, "band_gap_eV": 0.0, "magnetic_order": "antiferromagnetic", "net_spin_moment_μB_per_formula_unit": 0.0, "largest_atomic_spin_moment_μB": 7.15}, "notes_on_the_results": {"notes": ["Relaxed GdRh₂Si₂: space group I4/mmm, 5 atoms in the primitive cell, 16.91 Å³ per atom, 8.24 g/cm³", "Neighbours: Gd has 8 Si at 3.16 Å and 8 Rh at 3.25 Å [2 more Si at 3.79 Å]. Rh has 4 Si at 2.41 Å, 4 Rh at 2.90 Å and 4 Gd at 3.25 Å. Si has 4 Rh at 2.41 Å, 1 Si at 2.50 Å and 4 Gd at 3.16 Å [1 more Gd at 3.79 Å].", "Formation energy: −1.161 eV per atom, from ferromagnetic hcp Gd (space group P6_3/mmc), fcc Rh (space group Fm-3m) and Si (space group Fd-3m).", "Magnetism: undecided, since B3LYP can't rank its best parallel and opposed orders. The results here are for the one that is antiferromagnetic, with no net moment. Spins are parallel out to 5.79 Å, and opposed in all of the Gd–Gd pairs at 5.81 Å and in 4/5 at 8.20 Å. The spins form alternating (001) layers, 5.0 Å apart. The moments within atomic spheres, whose radii are about 0.4 of each atom's shortest bond and so grow with it, are Gd ±7.15 μB. r²SCAN searched the magnetic orders from four collinear starts, and its best with opposed spins was then relaxed in B3LYP, as were parallel spins. In B3LYP it lies 22 meV per Gd below them, give or take 100 on these k-meshes, which is too little to rank them. The order that can't be ranked against this one has a net moment. In r²SCAN itself, the best order with opposed spins lies 34 meV per Gd below parallel spins.", "r²SCAN had relaxed the crystal to 16.43 Å³ per atom.", "Band gap (B3LYP): none, so it is a metal."]}, "run_times": {"this_calculation": ["r²SCAN single point, 10 runs (spin-polarised): from 5 s (5 atoms, 392 k-points, light settings) to 10 s (5 atoms, 1,125 k-points) on 4 vCPUs (AMD EPYC), summing to 75 s.", "r²SCAN single point, 3 runs (10 atoms, spin-polarised): from 11 s (288 k-points, light settings) to 14 s (576 k-points) on 16 vCPUs, summing to 38 s.", "r²SCAN relaxation (5 atoms, 512 k-points, spin-polarised, 6 steps): 11 s on 4 vCPUs (AMD EPYC).", "r²SCAN relaxation (10 atoms, 576 k-points, spin-polarised, 4 steps): 19 s on 16 vCPUs (AMD EPYC).", "B3LYP single point, 4 runs (spin-polarised): from 2.1 min to 7.6 min (both of those: 10 atoms, 108 k-points) on 16 vCPUs, summing to 17 min.", "PBEsol+U single point, 4 runs (spin-polarised): from 3 s to 6 s (both of those: 5 atoms, 32 k-points) on 4 vCPUs (AMD EPYC), summing to 18 s.", "PBEsol+U search for the lowest filling of the orbitals, 2 runs (spin-polarised, light settings): 2 s (5 atoms, 32 k-points) and 3 s (10 atoms, 16 k-points) on 4 vCPUs (AMD EPYC).", "B3LYP relaxation, 2 runs (spin-polarised, 5 steps): 7.3 min (5 atoms, 6×6×6 k-mesh) and 16 min (10 atoms, 108 k-points) on 16 vCPUs (Intel Xeon).", "Together these used 11 vCPU-hours."]}}